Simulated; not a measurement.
{"formula": "LuPt2Si", "space_group": "Pnma", "property": "dilute substitutional solute", "of": {"solute": "Cu"}, "method": {"name": "r²SCAN supercell, relaxed in a fixed cell and corrected for its strain", "program": "dft", "known_error": "In pure non-magnetic metals, plain r²SCAN missed 22 measured heats of solution by 0.13 eV on average and up to 0.5, 32 changes of volume by 0.6 Å³ and up to 3.8, with transition metals' the worst, and 18 bindings with a vacancy by 0.07 eV and up to 0.2, and all three heats at saturation were 0.3 to 0.7 eV too high; no compound was checked."}, "notes": ["One atom of Cu took the place of one of Si or Pt or Lu in a supercell of 64 atoms that repeats every 10.8 Å, and the atoms were relaxed in the fixed cell. Each of three unlike sites was calculated.", "The values leave out spin–orbit coupling."], "values": {"replaces": "Si", "heat_of_solution_from_its_element_eV": 0.27, "chemical_potential_of_the_replaced_atom_for_that_heat_from_its_element_eV": -1.17, "heat_of_solution_at_saturation_eV": 0.27, "change_of_volume_Å3_per_solute_atom": 0.8}, "structure": {"cell": {"a": 7.169, "b": 6.93, "c": 5.421}, "sites": [["Lu", "4c", 0.0257, 0.25, 0.1352], ["Pt", "8d", 0.1833, 0.0503, 0.5912], ["Si", "4c", 0.3809, 0.25, 0.866]], "relaxed_in": "r²SCAN", "starting_structure": "a calculated one from the Materials Project"}, "ground_state": {"method": "r²SCAN", "program": "dft", "energy_above_hull_meV_per_atom": 0, "magnetic_order": "none"}, "notes_on_the_results": {"notes": ["Its heat of solution on Si is 0.27 eV, counted from fcc Cu (space group Fm-3m). That is for the growth of the host that favours the solute most, with a chemical potential, counted from the element at 0 K, of −1.17 eV for Si, in equilibrium with solid Lu₄Pt₁₂Si (structure by analogy) and solid Lu₃Pt₅Si (structure by analogy). The heat would be 0.49 eV on Pt and 0.80 eV on Lu, in the growth that favours each. So those differences needn't be site preferences. The Cu prefers the site of Si to that of Pt by 0.25 eV where the host is grown poorest in Si, the site of Pt to that of Si by 0.31 eV where it is poorest in Pt, and the site of Pt to that of Lu by 0.30 eV where it is poorest in Lu. None of the compounds of Cu that were calculated would form first in that growth, so the heat at saturation is the same. The higher the heat at saturation, the less dissolves.", "With the Cu on Si, relaxing moves the nearest atoms: 6 Pt by 0.07 Å outwards on average; 3 Lu by 0.10 Å inwards on average. The Cu ends 0.04 Å off the site, and as nearest neighbours has 6 Pt at 2.53 to 2.63 Å and 3 Lu at 2.78 to 2.85 Å. By the cell's stress and the host's bulk modulus, each atom of Cu would swell the crystal by 0.8 Å³, or 5% of a mean atom's volume. The Cu has next to no moment.", "On Pt the Cu would change the volume by −1.9 Å³, and has 3 Si at 2.44 to 2.60 Å and 4 Pt at 2.65 to 2.88 Å. On Lu it would change the volume by −6.3 Å³, and has 5 Si at 2.61 to 3.64 Å, 10 Pt at 2.77 to 3.71 Å and 1 Lu at 3.47 Å.", "No site between the atoms was calculated. Each cell was relaxed again after the Cu had been pushed 0.3 Å off its place, so that no symmetry could hold it. That gained no more than 0.02 eV. A lower form may still have been missed. Zero-point motion and the entropy of vibrations are left out."]}, "run_times": {"this_property": ["Choice of a supercell: 2 s on 16 vCPUs (AMD EPYC).", "r²SCAN single point, 9 runs: from 30 s (16 atoms, 576 k-points) to 14 min (64 atoms, 144 k-points) on 16 vCPUs (Intel Xeon), summing to 46 min.", "r²SCAN relaxation in a fixed cell, 9 runs (64 atoms, 3×3×3 k-mesh): from 2.1 min (4 steps) to 4.8 min (5 steps) on 16 vCPUs (Intel Xeon), summing to 30 min.", "Together these used 20 vCPU-hours.", "Its runs, timed or not, include those on the perfect crystal, but not any shared ones behind its elements' energies and its competing phases."]}}